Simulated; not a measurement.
{"formula": "Ta6CN2", "space_group": "P-31m", "property": "plasma frequency and Fermi velocity", "method": {"name": "r²SCAN", "program": "The DFT code and BoltzTraP2 26.3.1", "known_error": "In our tests on 28 metals, its plasma frequencies missed the measured ones by 13% in the median and were mostly too high, most of all in the magnets Fe and FeSn, at 1.7 and 2.6 times the measured."}, "notes": ["BoltzTraP2 interpolated the bands from 231 irreducible k-points. The sums over the Fermi surface are at 300 K, without spin–orbit coupling. The plasma frequency is Drude's, unscreened. All electrons are taken to have one mean free path λ, which isn't calculated. Correlations that make electrons heavier are left out."], "values": {"plasma_frequency_eV": 3.98, "rms_fermi_velocity_1e5_m_per_s": 5.29, "resistivity_times_mean_free_path_1e-16_ohm_m2": 17.1, "lowest_plasma_frequency_eV": 3.57, "highest_plasma_frequency_eV": 4.69, "resistivity_times_mean_free_path_along_best_axis_1e-16_ohm_m2": 12.7, "resistivity_times_mean_free_path_along_worst_axis_1e-16_ohm_m2": 20.6}, "structure": {"cell": {"a": 5.318, "c": 4.937}, "sites": [["Ta", "6k", 0.3347, 0, 0.2477], ["C", "1a", 0, 0, 0], ["N", "2d", "1/3", "2/3", 0.5]], "relaxed_in": "r²SCAN", "starting_structure": "a calculated one, made by putting other elements into a structure from the Materials Project or the Crystallography Open Database and relaxing it with the learned potential PET-OMat"}, "ground_state": {"method": "r²SCAN", "program": "dft", "energy_above_hull_meV_per_atom": 21, "magnetic_order": "none"}, "notes_on_the_results": {"notes": ["The plasma frequency is 3.57 eV in the ab plane and 4.69 along c, with a root mean square of 3.98. On their own k-mesh, these sums have 0.29 states per eV and atom at the Fermi level.", "The resistivity times λ is 20.6 × 10⁻¹⁶ Ω m² in the ab plane and 12.7 along c, with a harmonic mean of 17.1.", "The remaining notes are on the crystal's structure and ground state.", "The crystal lies 21 meV per atom above another structure of this formula, one from our own calculations in space group P312."]}, "run_times": {"this_property": ["r²SCAN single point with band energies (9 atoms, 8×8×8 k-mesh, bands at 95 k-points): 12 s on 4 vCPUs (AMD EPYC).", "r²SCAN single point with band energies, 2 runs (9 atoms, 8×8×8 k-mesh): 9 s (bands at 231 k-points) and 10 s (bands at 320 k-points) on 16 vCPUs (AMD EPYC).", "BoltzTraP2, band interpolation and Boltzmann transport, 2 runs (9 atoms, 6 bands): 6 s (95 irreducible k-points) and 7 s (231 irreducible k-points) on 4 vCPUs (AMD EPYC).", "Together these used 6.7 vCPU-minutes."]}}